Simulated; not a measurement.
{"formula": "C3H6LiO7P", "space_group": "P-1", "property": "refractive index and optical absorption", "method": {"name": "r²SCAN+rVV10 by independent particles, moved to HSE06's gap, without excitons, local fields, phonons or spin–orbit coupling", "program": "dft", "known_error": "In our tests on 54 crystals with direct gaps over 1.2 eV, it missed the refractive index measured below the gap by 3% on average, while Abbe numbers were about a quarter too high, and absorption near the edge was often only half the measured."}, "notes": ["Local fields would lower the index and the absorption most for light polarised perpendicular to its chains.", "Coordinates of k are in the reciprocal axes of the conventional cell.", "The remaining notes are on the crystal's structure and ground state.", "The gap in r²SCAN+rVV10 is typically 20 to 30% too narrow, by our tests."], "structure": {"cell": {"a": 5.178, "b": 5.524, "c": 11.617, "alpha": 95.1, "beta": 90.42, "gamma": 94.99}, "sites": [["Li", "2i", 0.0142, 0.1772, 0.4304], ["H", "2i", 0.0054, 0.9025, 0.8929], ["H", "2i", 0.2663, 0.0656, 0.2077], ["H", "2i", 0.2588, 0.7154, 0.74], ["H", "2i", 0.4028, 0.071, 0.6802], ["H", "2i", 0.4428, 0.6988, 0.6339], ["H", "2i", 0.493, 0.2937, 0.0078], ["C", "2i", -0.0026, 0.2464, 0.8332], ["C", "2i", 0.0946, 0.9847, 0.1606], ["C", "2i", 0.228, 0.358, 0.9009], ["P", "2i", 0.2662, 0.6612, 0.3514], ["O", "2i", 0.103, 0.588, 0.2308], ["O", "2i", 0.1412, 0.8593, 0.4205], ["O", "2i", 0.2778, 0.4206, 0.4], ["O", "2i", 0.292, 0.5796, 0.9042], ["O", "2i", 0.298, 0.7871, 0.6679], ["O", "2i", 0.3496, 0.2056, 0.9563], ["O", "2i", 0.4544, 0.2511, 0.6873]], "relaxed_in": "r²SCAN+rVV10", "starting_structure": "a measured one from the Crystallography Open Database"}, "values": {"refractive_index_at_long_wavelengths": 1.61, "electronic_permittivity": 2.59, "refractive_index_at_589_nm": 1.63, "refractive_index_at_589_nm_by_polarisation": {"at 40° from c": 1.51, "at 40° from a": 1.6, "at 18° from b": 1.78}, "birefringence_at_long_wavelengths": 0.24, "birefringence_at_589_nm": 0.27, "abbe_number": 37, "onset_of_direct_absorption_at_1_per_μm_eV": 4.8, "onset_above_band_gap_eV": 0.09, "onset_of_direct_absorption_at_10_per_μm_eV": 4.85, "direct_absorption_at_589_nm_per_μm": 0, "efficiency_of_an_ideal_solar_cell_0.5_μm_thick_by_direct_absorption_percent": 0.0}, "ground_state": {"method": "r²SCAN+rVV10", "program": "dft", "energy_above_hull_meV_per_atom": 126, "magnetic_order": "none"}, "notes_on_the_results": {"notes": ["Every transition is moved up by 1.02 eV, which makes the least direct gap 4.77 eV, as in HSE06. The band gap in HSE06 is 4.71 eV, and without phonons nothing is absorbed between the two.", "The transition across r²SCAN+rVV10's least direct gap, at a point near k = (0.43, 0.15, −0.28), is forbidden or nearly so: its Kane energy 2|p|²/m is under 0.01 eV. The first transition at that point whose mean Kane energy is 1 eV or more lies 2.14 eV higher. But absorption is strong just above that gap, so the transition across the least direct gap doesn't describe the edge.", "Some polarisation reaches 1 per μm at 4.78 eV, and each has done so by 5.18 eV. But they don't all reach it at once until 5.86 eV.", "Up to 12 eV, the mean ε₂, smoothed, has 5 peaks, of which the lowest in energy and the most prominent are 2.1 at 5.1 eV, 1.2 at 7.1 eV, 1.3 at 8.4 eV and 1.9 at 10.6 eV.", "The onsets share the error of HSE06's gap. In our tests on crystals other than halides to which it gave 4 to 6 eV, HSE06 missed 14 measured band gaps by 0.4 eV on average, nearly always too narrow, and 28 edges of absorption by as much, either way."]}, "run_times": {"this_property": ["HSE06 single point with band energies (36 atoms, 18 k-points, bands at 7 k-points): 29 s on 16 vCPUs (AMD EPYC).", "r²SCAN+rVV10 single point with independent-particle optics, 2 runs (36 atoms, 60 k-points): 20 s (1 k-point for the optics, 54 empty bands) and 3.5 min (84 empty bands) on 16 vCPUs (AMD EPYC).", "Together these used 69 vCPU-minutes."]}}